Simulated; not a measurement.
{"formula": "Mn2CrTi3(PO4)6", "space_group": "R3", "property": "refractive index and optical absorption", "method": {"name": "r²SCAN+U by independent particles, moved to HSE06's gap, without excitons, local fields, phonons or spin–orbit coupling", "program": "dft", "known_error": "We have no test on magnets, and in our tests on 54 other crystals with direct gaps over 1.2 eV, it missed the refractive index measured below the gap by 3% on average."}, "notes": ["HSE06 can hold up moments and open a false gap in a compound that is really a metal, as many with one d electron or a mixed valence are.", "The onsets share the error of HSE06's gap. In our tests on 44 magnetic insulators of 3d metals, HSE06 missed the measured gap, mostly an edge of absorption, by 0.7 eV on average, and was usually too wide.", "Coordinates of k are in the reciprocal axes of the conventional cell.", "The remaining notes are on the crystal's structure and ground state.", "In our tests on oxides, the gap in r²SCAN with a U missed measured ones by 0.5 eV on average, and was about as often too wide as too narrow.", "r²SCAN+U can choose the wrong magnetic order, or give one to a crystal that really has none."], "caution": "Some of these results are doubtful; see the notes after them.", "values": {"refractive_index_at_long_wavelengths": 1.85, "electronic_permittivity": 3.42, "refractive_index_at_589_nm": 1.75, "refractive_index_at_589_nm_by_polarisation": {"across c": 1.81, "along c": 1.64}, "birefringence_at_long_wavelengths": 0.152, "birefringence_at_589_nm": 0.17, "abbe_number": null, "onset_of_direct_absorption_at_1_per_μm_eV": 1.6, "onset_above_band_gap_eV": 0.0, "onset_of_direct_absorption_at_10_per_μm_eV": 1.62, "direct_absorption_at_589_nm_per_μm": 0, "efficiency_of_an_ideal_solar_cell_0.5_μm_thick_by_direct_absorption_percent": 11.1}, "structure": {"cell": {"a": 8.583, "c": 20.903}, "sites": [["Mn", "3a", 0, 0, -0.0009], ["Mn", "3a", 0, 0, 0.4969], ["Cr", "3a", 0, 0, 0.6393], ["Ti", "3a", 0, 0, 0.1456], ["Ti", "3a", 0, 0, 0.3566], ["Ti", "3a", 0, 0, 0.8525], ["P", "9b", 0.0051, 0.2923, 0.7469], ["P", "9b", 0.0009, 0.7047, 0.2502], ["O", "9b", -0.0055, 0.8086, 0.1908], ["O", "9b", 0.0116, 0.2002, 0.6865], ["O", "9b", 0.0116, 0.832, 0.9185], ["O", "9b", 0.0271, 0.1949, 0.4218], ["O", "9b", 0.1335, 0.6698, 0.9776], ["O", "9b", 0.1402, 0.4878, 0.4737], ["O", "9b", 0.1697, 0.4855, 0.7454], ["O", "9b", 0.1712, 0.6905, 0.242]], "relaxed_in": "r²SCAN+U (U = 1.7 eV on Mn, 1 eV on Cr and 1.4 eV on Ti)", "starting_structure": "a calculated one from the Materials Project"}, "ground_state": {"method": "r²SCAN+U", "program": "dft", "energy_above_hull_meV_per_atom": 0, "magnetic_order": "ferrimagnetic", "kind_of_order_is_decided_in_this_method": false}, "notes_on_the_results": {"notes": ["Every transition is moved up by 0.83 eV, which makes the least direct gap 1.60 eV, as in HSE06. That is also its band gap.", "The transition across r²SCAN+U's least direct gap, at the zone-boundary point k = (0, 0, 1.5), is weak: its Kane energy 2|p|²/m is 0.07 eV, as a mean over polarisations (0.00 across c and 0.21 along c). No transition at that point up to 3.0 eV higher has a mean Kane energy of 1 eV. But absorption is strong just above that gap, so the transition across the least direct gap doesn't describe the edge.", "Some polarisation reaches 1 per μm at 1.60 eV, and at 1.77 eV all of them do, a spread of 0.17 eV. By axis, it is first reached at 1.77 eV across c and 1.60 eV along c. In between, the strongest absorption falls back to 1.9 per μm, at 1.76 eV.", "Up to 9 eV, the mean ε₂, smoothed by 0.1 eV, has peaks of 2.4 at 5.0 eV, 2.0 at 5.8 eV and 2.3 at 6.9 eV.", "The mean index rises by 0.1764 from 656 to 486 nm, for an Abbe number of 4.3, which doesn't count, since the crystal absorbs at or near those wavelengths.", "Sunlight (AM1.5G) offers 25.4 mA/cm² above the band gap of 1.60 eV, of which a film 500 nm thick on a mirror, with no reflection at its front, absorbs 9.4. With only the radiative loss of a perfect absorber with that gap, a film's efficiency would be 11.1%. That is as uncertain as the absorption near the edge.", "The shift exceeds the gap that it corrects, so the strength of the absorption near the edge is uncertain. Where that absorption is strong, the index is uncertain too, even at long wavelengths. In a magnet one shift for all transitions is crude, and those within an ion's own shell, which colour many such crystals, are missing.", "The remaining notes are on the crystal's structure and ground state.", "The magnetic order is undecided, since the lowest states are too close to rank with confidence."]}, "run_times": {"this_property": ["HSE06 single point with band energies (36 atoms, 16 k-points, bands at 2 k-points, spin-polarised): 1.8 min on 16 vCPUs (AMD EPYC).", "r²SCAN+U single point with independent-particle optics, 2 runs (36 atoms, 98 k-points, spin-polarised): 1.8 min (1 k-point for the optics, 75 empty bands) and 24 min (130 empty bands, k·p interpolation between the k-points) on 16 vCPUs (AMD EPYC).", "Together these used 7.3 vCPU-hours."]}}